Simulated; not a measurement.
{"formula": "K2O2", "space_group": "Cmce", "property": "electric field gradients and quadrupole couplings", "method": {"name": "r²SCAN", "program": "dft", "known_error": "In our tests on 74 crystals, 83 quadrupole couplings of various elements lay typically 10% from the measured ones, and within 25% four times in five, though small ones can be far off."}, "notes": ["The gradients are for atoms at rest. Vzz is the tensor's principal value of largest size. A coupling is the size of eQVzz/h, for the isotope's tabulated quadrupole moment Q (Stone, IAEA, INDC(NDS)-0833, 2021).", "The remaining notes are on the crystal's structure and ground state.", "The gap in r²SCAN is typically 20 to 30% too narrow, by our tests."], "structure": {"cell": {"a": 6.694, "b": 6.961, "c": 6.45}, "sites": [["K", "8e", 0.25, 0.159, 0.25], ["O", "8f", 0, 0.0874, 0.5687]], "relaxed_in": "r²SCAN", "starting_structure": "a measured one from the Crystallography Open Database"}, "values": {"sites": {"K": {"Vzz_1e21_V_per_m2": 3.41, "asymmetry": 0.57, "Vzz_axis": "at 80° to its shortest bond (to O)", "isotope": "39K", "quadrupole_coupling_size_MHz": 4.97, "highest_NQR_line_MHz": 2.61}, "O": {"Vzz_1e21_V_per_m2": 29.9, "asymmetry": 0.06, "isotope": "17O", "quadrupole_coupling_size_MHz": 18.5, "highest_NQR_line_MHz": 5.55}}}, "ground_state": {"method": "r²SCAN", "program": "dft", "energy_above_hull_meV_per_atom": 0, "magnetic_order": "none"}, "run_times": {"this_property": ["r²SCAN single point with electric field gradients (8 atoms, 256 k-points): 3 s on 4 vCPUs (AMD EPYC)."]}}